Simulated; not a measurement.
{"formula": "Yb2Fe3Si5", "space_group": "P4/mnc", "property": "Bader charges", "method": {"name": "r²SCAN, with Bader's analysis of the density", "program": "our DFT code", "known_error": "In our tests on over 100 crystals, our DFT code's and VASP's mean charges of an element differed by 0.01 e in the median, and by about 0.3 e at most, in perchlorates, where our DFT code's match a calculation with all the electrons."}, "notes": ["Sites are numbered by element in the order of the structure's list, and are given only where an element's atoms differ by 0.05 e or more.", "A Bader charge is not an oxidation state: in a salt it's usually smaller, and in an alloy it also counts how the atoms share the space.", "Our own script averages the atoms' charges, and gives any maximum of the density on a bond between two like atoms of a non-metal or metalloid to those atoms.", "Electrons between the atoms, as in an electride, count as an atom's unless the density has a maximum there.", "The values leave out spin–orbit coupling.", "The remaining notes are on the crystal's structure and ground state.", "r²SCAN binds trivalent Yb too weakly, by about 0.6 eV for each Yb atom beyond its usual error, and divalent YbCl₂ by 0.4, in our tests against measurement. It also puts Yb's filled 4f levels too high, which narrows the gap of a compound of divalent Yb or closes it.", "r²SCAN can give a metal moments that are too large, or that the real one lacks, and can choose the wrong order."], "caution": "The crystal's structure or ground state is in some doubt; see the notes after the results.", "structure": {"cell": {"a": 10.376, "c": 5.346}, "sites": [["Yb", "8h", 0.07, 0.2349, 0], ["Fe", "4d", 0, 0.5, 0.25], ["Fe", "8h", 0.3551, 0.6211, 0], ["Si", "4e", 0, 0, 0.2613], ["Si", "8g", 0.1787, 0.6787, 0.25], ["Si", "8h", 0.1861, 0.4756, 0]], "relaxed_in": "r²SCAN", "starting_structure": "a calculated one from the Materials Project"}, "values": {"mean_charges_e": {"Yb": 1.36, "Fe": -0.32, "Si": -0.35}, "charges_of_unlike_sites_e": {"Fe1": -0.16, "Fe2": -0.41, "Si1": -0.45, "Si2": -0.34, "Si3": -0.3}, "mean_basin_volumes_Å3": {"Yb": 14.1, "Fe": 12.7, "Si": 15.6}}, "ground_state": {"method": "r²SCAN", "program": "our DFT code", "energy_above_hull_meV_per_atom": 0, "magnetic_order": "ferrimagnetic", "kind_of_order_is_decided_in_this_method": false}, "notes_on_the_results": {"notes": ["The remaining notes are on the crystal's structure and ground state.", "The magnetic order is undecided, since the lowest states are too close to rank with confidence.", "In its magnetic order, a distortion shifts atoms by up to 0.01 Å, which is averaged out in the structure that is given.", "Spin–orbit coupling takes the ground state's density of states at the Fermi level from 0.57 to 1.07 per eV per atom. So large a change may come from a sharp peak, and is then unreliable."]}, "run_times": {"this_property": ["Our DFT code, r²SCAN single point with Bader charges, with its SCF unconverged (40 atoms, 192 k-points, spin-polarised): 44 min on 16 vCPUs (Intel Xeon).", "Our DFT code, r²SCAN single point with Bader charges (40 atoms, 192 k-points, spin-polarised): 49 min on 32 vCPUs (Intel Xeon).", "Together these used 38 vCPU-hours."]}}